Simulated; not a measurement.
{"formula": "RaTiSi3O9", "space_group": "P-6c2", "property": "electric field gradients and quadrupole couplings", "method": {"name": "r²SCAN", "program": "dft", "known_error": "In our tests on 74 crystals, 83 quadrupole couplings of various elements lay typically 10% from the measured ones, and within 25% four times in five, though small ones can be far off."}, "notes": ["The gradients are for atoms at rest. Vzz is the tensor's principal value of largest size. A coupling is the size of eQVzz/h, for the isotope's tabulated quadrupole moment Q (Stone, IAEA, INDC(NDS)-0833, 2021). A site's number counts its element's sites in the structure's order.", "We haven't compared a gradient at Ra with measurement, so the known error doesn't cover it.", "The values leave out spin–orbit coupling.", "The remaining notes are on the crystal's structure and ground state.", "Nearly all the compounds of Ra from which the hull is built are copies of like elements' compounds, so a missing competing phase is likelier than usual.", "In a wide-gap oxide of Ti, V, Nb, Ta, Mo or W, the gap in r²SCAN is typically 0 to 15% below the measured edge of absorption, by our tests."], "values": {"sites": {"Ra": {"Vzz_1e21_V_per_m2": 35.8, "asymmetry": 0.0}, "Ti": {"Vzz_1e21_V_per_m2": -0.68, "asymmetry": 0.0, "Vzz_axis": "along c", "isotope": "49Ti", "quadrupole_coupling_size_MHz": 4.04, "highest_NQR_line_MHz": 0.867}, "Si": {"Vzz_1e21_V_per_m2": 2.96, "asymmetry": 0.53}, "O1": {"Vzz_1e21_V_per_m2": 7.83, "asymmetry": 0.4, "isotope": "17O", "quadrupole_coupling_size_MHz": 4.85, "highest_NQR_line_MHz": 1.41}, "O2": {"Vzz_1e21_V_per_m2": 5.35, "asymmetry": 0.43, "isotope": "17O", "quadrupole_coupling_size_MHz": 3.31, "highest_NQR_line_MHz": 0.962}}}, "structure": {"cell": {"a": 6.719, "c": 9.798}, "sites": [["Ra", "2a", 0, 0, 0], ["Ti", "2c", "1/3", "2/3", 0], ["Si", "6k", 0.4526, 0.045, 0.25], ["O", "6k", 0.4136, 0.2691, 0.25], ["O", "12l", 0.0964, 0.427, 0.1135]], "relaxed_in": "r²SCAN", "starting_structure": "a guess, made by putting other elements into another crystal's structure, with its cell estimated from like compounds, by learned potentials and a fit to DFT's volumes"}, "ground_state": {"method": "r²SCAN", "program": "dft", "energy_above_hull_meV_per_atom": 0, "magnetic_order": "none"}, "run_times": {"this_property": ["r²SCAN single point with electric field gradients (28 atoms, 144 k-points): 49 s on 4 vCPUs (Intel Xeon)."]}}